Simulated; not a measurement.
{"formula": "Cs4LaPm3Se8", "space_group": "R-3m", "property": "refractive index and optical absorption", "method": {"name": "r²SCAN+rVV10 by independent particles, moved to HSE06's gap, without excitons, local fields, phonons or spin–orbit coupling", "program": "our DFT code", "known_error": "We have no test with 4f electrons held in the core, and in our tests on 54 other crystals with direct gaps over 1.2 eV, it missed the refractive index measured below the gap by 3% on average."}, "notes": ["The 4f electrons of Pm are held in the core, so every transition from or to them is missing, and the real crystal can absorb light below these onsets. r²SCAN+rVV10 misplaces the f levels of La, so the transitions from or to them are unreliable.", "The onsets share the error of HSE06's gap. In our tests on six semiconductors with 4f electrons in the core, HSE06's gap was narrower than the measured one, mostly an edge of absorption, by 0.35 eV on average and by up to 0.6.", "The remaining notes are on the crystal's structure and ground state.", "Pm is calculated as trivalent, with its 4f electrons held in the core, so their moment and levels are left out. Its PAW file is pslibrary's, regenerated with an added f projector that was set by agreement with VASP.", "The gap in r²SCAN+rVV10 is usually too narrow, but the 4f levels that are left out, above all Pr's and Tb's, can really lie inside a wide gap, and make the real one narrower still."], "structure": {"cell": {"a": 8.705, "c": 24.998}, "sites": [["Cs", "3a", 0, 0, 0], ["Cs", "9e", 0.5, 0, 0], ["La", "3b", 0, 0, 0.5], ["Pm", "9d", 0.5, 0, 0.5], ["Se", "6c", 0, 0, 0.2302], ["Se", "18h", 0.164, 0.836, 0.1027]], "relaxed_in": "r²SCAN+rVV10", "starting_structure": "a calculated one from the Alexandria database"}, "values": {"refractive_index_at_long_wavelengths": 2.28, "electronic_permittivity": 5.19, "refractive_index_at_589_nm": 2.44, "refractive_index_at_589_nm_by_polarisation": {"across c": 2.48, "along c": 2.35}, "birefringence_at_long_wavelengths": 0.089, "birefringence_at_589_nm": 0.126, "abbe_number": null, "onset_of_direct_absorption_at_1_per_μm_eV": 3.06, "onset_above_band_gap_eV": 0.42, "onset_of_direct_absorption_at_10_per_μm_eV": 3.24, "direct_absorption_at_589_nm_per_μm": 0, "efficiency_of_an_ideal_solar_cell_0.5_μm_thick_by_direct_absorption_percent": 3.6}, "ground_state": {"method": "r²SCAN+rVV10", "program": "our DFT code", "energy_above_hull_meV_per_atom": 2, "magnetic_order_without_4f_moments": "none"}, "notes_on_the_results": {"notes": ["Every transition is moved up by 0.47 eV, which makes the least direct gap 2.64 eV, as in HSE06. That is also its band gap. The calculated cell is nearly 4 copies of a smaller one, whose bands it folds together, so the least direct gap here may be an indirect gap of that smaller cell.", "The transition across r²SCAN+rVV10's least direct gap, at Γ in this cell's folded zone, is forbidden or nearly so: its Kane energy 2|p|²/m is under 0.01 eV. The first transition at that point whose mean Kane energy is 1 eV or more lies 0.41 eV higher.", "Direct absorption that is under 1 per μm, but can still matter in a thick piece, begins at the least direct gap of 2.64 eV.", "The polarisations' onsets lie close together: their spread, from where one reaches 1 per μm to where all do, is 0.03 eV.", "Up to 10 eV, the mean ε₂, smoothed by 0.1 eV, has peaks of 6.3 at 3.9 eV and 9.1 at 6.9 eV.", "The mean index rises by 0.1516 from 656 to 486 nm, for an Abbe number of 9.5, which doesn't count, since the crystal absorbs at or near those wavelengths.", "Sunlight (AM1.5G) offers 4.6 mA/cm² above the band gap of 2.64 eV, of which a film 500 nm thick on a mirror, with no reflection at its front, absorbs 1.7. With only the radiative loss of a perfect absorber with that gap, a film's efficiency would be 3.6%."]}, "run_times": {"this_property": ["Our DFT code, HSE06 single point with band energies (16 atoms, 25 k-points, bands at 3 k-points): 3.1 min on 16 vCPUs (Intel Xeon).", "Our DFT code, r²SCAN+rVV10 single point with independent-particle optics (16 atoms, 50 k-points, 225 bands, k·p interpolation between the k-points): 77 s on 4 vCPUs (AMD EPYC).", "Our DFT code, r²SCAN+rVV10 single point with independent-particle optics (16 atoms, 50 k-points, 1 k-point for the optics, 60 empty bands): 34 s on 4 vCPUs (AMD EPYC).", "Together these used 58 vCPU-minutes."]}}